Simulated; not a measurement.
{"formula": "BaMoO4", "space_group": "Pnma", "property": "spin–orbit splittings at the band edges", "method": {"name": "r²SCAN with spin–orbit coupling", "program": "dft", "known_error": "In our tests on 11 semiconductors with no atom heavier than tellurium, r²SCAN's split-off energies were typically 5% under the measured ones (in Carrier and Wei, arXiv:cond-mat/0403409), while its gaps are usually too narrow, and its spin splittings have had only one test against measurement (Sakano et al., arXiv:1205.3005)."}, "notes": ["The bands, and so the gap, were made self-consistent with spin–orbit coupling, with no atom moved.", "The crystal has an inversion, which with time reversal keeps every level twofold, so no band's spins are split.", "Coordinates of k are in the reciprocal axes of the conventional cell.", "The remaining notes are on the crystal's structure and ground state.", "In a wide-gap oxide of Ti, V, Nb, Ta, Mo or W, the gap in r²SCAN is typically 0 to 15% below the measured edge of absorption, by our tests."], "caution": "The crystal's structure or ground state is in some doubt; see the notes after the results.", "values": {"r²SCAN_gap_without_the_coupling_eV": 4.8, "r²SCAN_gap_with_the_coupling_eV": 4.8, "valence_top_at": "Γ", "conduction_bottom_at": "near k = (0, 0, 0.25)", "valence_spin_splitting_meV": 0, "valence_spin_splitting_coefficient_α_eV_Å": 0, "conduction_spin_splitting_meV": 0, "conduction_spin_splitting_coefficient_α_eV_Å": 0}, "measured": ["Measured on BaMoO4 (scheelite, I41/a): optical gap 4.5 eV (powder, ball-milled 5 h at 500 rpm, crystallite size 24 nm, UV-Vis absorption).", "Measured on BaMoO4 (I41/a): optical gap 4.43 eV (at an unstated temperature, by optical absorption, on a single crystal).", "Measured on BaMoO4 (scheelite, I41/a): optical gap 4.47 eV (powder, ball-milled 30 min at 850 rpm, crystallite size 27 nm, UV-Vis absorption)."], "structure": {"cell": {"a": 9.087, "b": 5.952, "c": 7.575}, "sites": [["Ba", "4c", 0.1812, 0.25, 0.1612], ["Mo", "4c", 0.0551, 0.25, 0.6866], ["O", "4c", 0.1896, 0.25, 0.5201], ["O", "4c", 0.3752, 0.25, 0.9008], ["O", "8d", 0.0764, 0.0057, 0.8179]], "relaxed_in": "r²SCAN", "starting_structure": "a guess, made by putting other elements into another crystal's structure, and relaxing or resizing it with learned potentials"}, "ground_state": {"method": "r²SCAN", "program": "dft", "energy_above_hull_meV_per_atom": 41, "magnetic_order": "none"}, "notes_on_the_results": {"notes": ["Without the coupling, neither edge is a threefold level that lies clear of the other bands, so no split-off energy is given.", "The remaining notes are on the crystal's structure and ground state.", "The crystal lies 41 meV per atom above another structure of this formula, a measured one (COD 2300459) in space group I4_1/a."]}, "run_times": {"this_property": ["r²SCAN+SOC single point with band energies (24 atoms, 24 k-points, with a search for the band edges over many further k-points): 30 s on 16 vCPUs (AMD EPYC)."]}}